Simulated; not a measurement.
{"formula": "NaYTe4O10", "space_group": "P4_2/nbc", "property": "the band gap in LAK, TASK, mTASK or HLE17, semilocal stand-ins for a hybrid", "method": {"name": "a meta-GGA made for gaps, starting from the crystal as relaxed in r²SCAN", "program": "VASP 6.6.1", "settings": {"functional": "LAK"}, "run_in": "LAK", "in_general": "Each meta-GGA is self-consistent on the ground state's structure and magnetic order, without spin–orbit coupling. Against measured gaps, our mean signed errors for s–p semiconductors and for insulators over 4.5 eV were: TASK +0.1 and −0.5 eV, mTASK +0.4 and +0.5, LAK −0.2 and −2.4, HLE17 −0.3 and −1.7, and r²SCAN −0.6 and −2.5. All were low for oxides with empty d shells, and TASK averaged −0.7 in oxides and fluorides. VASP gives the levels, and our own scripts find the band edges. Any check in GPAW calls Libxc through a wrapper of our own for LAK and HLE17, and makes some of its PAW files afresh."}, "structure": {"origin_choice": 2, "cell": {"a": 8.987, "c": 13.429}, "sites": [["Na", "4c", 0.25, 0.25, 0.25], ["Y", "4a", 0.25, 0.25, 0], ["Te", "16k", 0.0343, 0.5574, 0.1208], ["O", "8j", 0.5473, 0.5473, 0.25], ["O", "16k", 0.0299, 0.1245, 0.9477], ["O", "16k", 0.0936, 0.1695, 0.3716]], "relaxed_in": "r²SCAN", "starting_structure": "a measured one from the Crystallography Open Database"}, "values": {"band_gap_in_LAK_in_eV": 3.93, "excess_of_the_least_direct_gap_over_the_band_gap_in_LAK_in_eV": 0.01}, "notes_on_the_results": {"notes": ["Band gap in LAK, by VASP, on the structure that r²SCAN gave: 3.93 eV, indirect, from a point near k = (0, 0, 0.33) to Γ. At their nearest, the two edges' k-points lie 0.16 Å⁻¹ apart. The least direct gap is 3.94 eV, at Γ. Here k is in the reciprocal axes of the conventional cell.", "Band gap in r²SCAN itself, by our DFT code in the ground state: 3.74 eV, direct, at Γ."]}, "run_times": {"this_calculation": ["VASP, LAK ground state and band-edge search (64 atoms, 8 k-points): 87 min on 16 vCPUs (AMD EPYC)."]}}